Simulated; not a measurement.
{"material": "amorphous Mg₀.₉Ge₀.₁O₀.₆₇N₀.₂₉ on Si", "family": "amorphous insulators on silicon, germanium and other cubic channels", "design": {"channel": "Si", "host": "Mg", "guest": "Ge", "share": 0.1, "nitrogen": 0.3}, "what": "one cell of amorphous Mg₀.₉Ge₀.₁O₀.₆₇N₀.₂₉", "formula": "Mg62Ge7N20O46", "method": "Quenched from the melt with the learned potential PET-MAD, which also gave the vibrations, and relaxed with its cell in r²SCAN (our DFT code). The gap with vibrations is from one snapshot, so its difference from the gap at rest is noisy. A gap is at Γ. It passes over one filled level for every 20 anions, and up to as many empty ones that are spread over fewer than ten atoms. The optical permittivity is from r²SCAN in VASP.", "check_against_measurements": {"summary": "This method failed its check, against internal photoemission from one group on 12 channels and photoemission from seven groups on silicon. Between channels, a change in the insulator's conduction edge over the channel's valence edge was 0.68 eV off (root mean square), where 0.5 was allowed and predicting no change gives 0.70. A change of insulator was 0.69 eV off for electrons, against 0.64, and 0.87 for holes, against 0.92. Without silica, both were about twice as far off as predicting no change. Against internal photoemission, the conduction edges of insulators other than silica lay 0.5 eV too low on silicon, on average, and 0.5 eV too high on germanium. Barriers for holes were 0.7 eV too high on average, and Al₂O₃'s and HfO₂'s on silicon 0.9 to 2.3 eV too high. Nine of the alloy channels weren't compared, SiGe among them. The channel's gap, which the barrier for electrons subtracts, is unchecked, as are the density, the permittivity and the bonds.", "properties": {}}, "caveats": ["By our own rule, a cell is partly crystallised if its cations' strongest Bragg peak is over half a perfect crystal's. Glassy ones have 0.15 to 0.4 of it, and some lie between.", "The hybrid's gaps of these glasses can miss those of real films by about 2 eV either way. Silica's is 9.9 eV against a measured 8.9 (Afanas'ev and Stesmans, 2000)."], "quench_ps": 14.1, "partly_crystallised": false, "density_g_cm3": 2.992, "optical_permittivity_zz": 3.484, "gap_ev": {"r2scan": 2.236, "hse06": 2.998, "dielectric_dependent_pbe0": 4.008, "dielectric_dependent_pbe0_with_vibrations": 3.898}, "cations": {"Ge": {"anions_around": 3.857, "median_bond_angstrom": 1.821}, "Mg": {"anions_around": 4.177, "median_bond_angstrom": 2.035}}, "largest_force_left_ev_angstrom": 0.014, "structure_from_learned_potential": {"lattice_angstrom": [[11.898, 0.0, 0.0], [0.0, 11.898, 0.0], [0.0, 0.0, 11.898]], "sites_fractional": [["Ge", 0.4048, 0.9144, 0.4661], ["Mg", 0.8539, 0.4076, 0.2828], ["O", 0.0694, 0.0277, 0.8913], ["Mg", 0.4008, 0.7829, 0.2143], ["O", 0.8194, 0.6449, 0.5688], ["N", 0.1307, 0.7959, 0.9654], ["N", 0.9595, 0.2683, 0.5424], ["O", 0.7761, 0.892, 0.4748], ["Mg", 0.5801, 0.0217, 0.6611], ["Mg", 0.3877, 0.7791, 0.9232], ["O", 0.5741, 0.7605, 0.2132], ["O", 0.8208, 0.7888, 0.2658], ["O", 0.5181, 0.625, 0.677], ["N", 0.7339, 0.5257, 0.2656], ["Mg", 0.9065, 0.8625, 0.3818], ["O", 0.1757, 0.0145, 0.1657], ["O", 0.7208, 0.111, 0.6594], ["Ge", 0.1236, 0.5688, 0.71], ["Mg", 0.8133, 0.5351, 0.6912], ["O", 0.3674, 0.2781, 0.538], ["N", 0.9199, 0.1552, 0.102], ["O", 0.2914, 0.2224, 0.8395], ["Mg", 0.1247, 0.1855, 0.8949], ["Ge", 0.0027, 0.4114, 0.5309], ["Mg", 0.1917, 0.6375, 0.9536], ["Mg", 0.6536, 0.4415, 0.1277], ["Mg", 0.9736, 0.6419, 0.5202], ["Mg", 0.2571, 0.8173, 0.6372], ["O", 0.3775, 0.6174, 0.1898], ["Mg", 0.7513, 0.2658, 0.5819], ["Mg", 0.8363, 0.2922, 0.8327], ["O", 0.542, 0.2046, 0.3247], ["Mg", 0.4671, 0.4158, 0.579], ["O", 0.6165, 0.2925, 0.0475], ["Mg", 0.8077, 0.0343, 0.5444], ["O", 0.356, 0.4417, 0.7138], ["Mg", 0.4985, 0.2732, 0.162], ["Mg", 0.7176, 0.772, 0.5663], ["O", 0.6859, 0.987, 0.2581], ["Ge", 0.0201, 0.262, 0.134], ["Mg", 0.3212, 0.2437, 0.0016], ["O", 0.6485, 0.8665, 0.6848], ["Mg", 0.4456, 0.5388, 0.0515], ["Mg", 0.5067, 0.2001, 0.4912], ["Mg", 0.2525, 0.5436, 0.4958], ["Mg", 0.9801, 0.9565, 0.7558], ["Mg", 0.7843, 0.5593, 0.9461], ["N", 0.2389, 0.9189, 0.4841], ["O", 0.8924, 0.6495, 0.0409], ["N", 0.422, 0.7859, 0.5464], ["Mg", 0.0942, 0.4626, 0.3252], ["Mg", 0.4233, 0.1003, 0.2901], ["Mg", 0.6024, 0.1982, 0.917], ["N", 0.2099, 0.6482, 0.6228], ["O", 0.3599, 0.6114, 0.9165], ["N", 0.9399, 0.4898, 0.4155], ["N", 0.9943, 0.506, 0.6582], ["Mg", 0.3092, 0.4481, 0.8707], ["O", 0.3492, 0.7892, 0.7686], ["N", 0.4514, 0.0415, 0.548], ["Mg", 0.1708, 0.7623, 0.4086], ["Mg", 0.3566, 0.6187, 0.7284], ["Mg", 0.5868, 0.6112, 0.8399], ["O", 0.6056, 0.3341, 0.5139], ["Mg", 0.0104, 0.0469, 0.2076], ["N", 0.8539, 0.9138, 0.8603], ["N", 0.1432, 0.5139, 0.8475], ["Mg", 0.2199, 0.414, 0.1119], ["N", 0.5469, 0.0618, 0.8336], ["Mg", 0.3817, 0.4879, 0.2987], ["Mg", 0.5014, 0.7966, 0.7074], ["Mg", 0.9433, 0.7992, 0.9733], ["O", 0.7442, 0.289, 0.2394], ["Mg", 0.1156, 0.8654, 0.1215], ["Mg", 0.2514, 0.2948, 0.4163], ["N", 0.004, 0.2443, 0.7907], ["O", 0.3578, 0.4008, 0.0209], ["Ge", 0.0276, 0.1895, 0.6526], ["O", 0.1532, 0.4069, 0.4918], ["O", 0.7494, 0.6363, 0.8068], ["N", 0.4213, 0.9298, 0.3103], ["O", 0.1314, 0.8899, 0.7272], ["O", 0.4313, 0.871, 0.0626], ["N", 0.42, 0.5339, 0.4604], ["N", 0.6178, 0.5668, 0.0112], ["O", 0.972, 0.0454, 0.6167], ["Mg", 0.3232, 0.0011, 0.0717], ["O", 0.2107, 0.8028, 0.2442], ["Mg", 0.2828, 0.2919, 0.6812], ["Mg", 0.7682, 0.2268, 0.0812], ["Mg", 0.6211, 0.3582, 0.3468], ["Mg", 0.5845, 0.6118, 0.2828], ["O", 0.2479, 0.3886, 0.2745], ["Mg", 0.7403, 0.045, 0.8105], ["O", 0.1756, 0.1708, 0.6231], ["O", 0.2939, 0.9774, 0.9067], ["O", 0.2751, 0.1381, 0.3611], ["Ge", 0.1652, 0.9095, 0.872], ["Mg", 0.6766, 0.8333, 0.3472], ["O", 0.5182, 0.4289, 0.2294], ["Mg", 0.5578, 0.9263, 0.1779], ["O", 0.0605, 0.2138, 0.2759], ["N", 0.1509, 0.2654, 0.0544], ["O", 0.0228, 0.7906, 0.4729], ["Mg", 0.5547, 0.9336, 0.942], ["O", 0.6703, 0.8935, 0.0482], ["N", 0.3841, 0.1502, 0.1273], ["O", 0.9856, 0.4067, 0.1773], ["Ge", 0.4964, 0.6566, 0.5117], ["Mg", 0.8197, 0.6497, 0.1891], ["Mg", 0.011, 0.4119, 0.8144], ["O", 0.1446, 0.5599, 0.0924], ["Mg", 0.239, 0.9637, 0.3131], ["O", 0.893, 0.431, 0.9297], ["O", 0.7751, 0.3761, 0.7073], ["Mg", 0.7925, 0.9101, 0.1559], ["O", 0.7909, 0.1584, 0.4404], ["Mg", 0.2852, 0.0942, 0.5252], ["Mg", 0.3808, 0.0819, 0.8143], ["Mg", 0.9516, 0.1678, 0.4017], ["Mg", 0.7674, 0.5771, 0.4285], ["Mg", 0.7315, 0.8019, 0.815], ["Mg", 0.2203, 0.1792, 0.2054], ["O", 0.9529, 0.917, 0.1035], ["Mg", 0.608, 0.7372, 0.049], ["Mg", 0.9202, 0.0393, 0.9747], ["Mg", 0.9919, 0.5117, 0.0438], ["O", 0.9939, 0.0051, 0.3691], ["O", 0.175, 0.6044, 0.3628], ["N", 0.626, 0.6846, 0.4401], ["O", 0.7661, 0.1697, 0.9163], ["Mg", 0.2152, 0.6436, 0.2111], ["Mg", 0.6988, 0.1389, 0.3121], ["O", 0.5576, 0.7757, 0.8814], ["Mg", 0.0704, 0.9493, 0.5141]]}, "structure_after_r2scan": {"lattice_angstrom": [[11.923, 0.044, 0.031], [0.044, 11.835, -0.243], [0.031, -0.243, 11.929]], "sites_fractional": [["Ge", 0.405, 0.9147, 0.4661], ["Mg", 0.855, 0.4086, 0.2789], ["O", 0.0697, 0.0285, 0.8922], ["Mg", 0.4013, 0.7816, 0.2135], ["O", 0.8189, 0.6489, 0.5693], ["N", 0.1318, 0.7963, 0.9611], ["N", 0.9608, 0.2686, 0.5436], ["O", 0.7745, 0.8938, 0.4749], ["Mg", 0.5798, 0.0221, 0.6624], ["Mg", 0.3855, 0.778, 0.9227], ["O", 0.5748, 0.7584, 0.211], ["O", 0.8223, 0.7912, 0.2637], ["O", 0.5169, 0.6221, 0.6734], ["N", 0.7391, 0.5293, 0.2572], ["Mg", 0.9067, 0.865, 0.3818], ["O", 0.177, 0.0141, 0.1654], ["O", 0.7199, 0.1126, 0.6641], ["Ge", 0.1232, 0.5658, 0.7121], ["Mg", 0.8116, 0.5365, 0.6868], ["O", 0.3663, 0.2792, 0.5374], ["N", 0.9217, 0.1548, 0.1027], ["O", 0.2928, 0.2221, 0.8379], ["Mg", 0.1246, 0.1873, 0.8934], ["Ge", 0.0005, 0.412, 0.5299], ["Mg", 0.1891, 0.6356, 0.9536], ["Mg", 0.6514, 0.444, 0.1238], ["Mg", 0.9749, 0.6458, 0.5258], ["Mg", 0.2598, 0.8157, 0.6362], ["O", 0.3755, 0.6158, 0.19], ["Mg", 0.7495, 0.2674, 0.5863], ["Mg", 0.8351, 0.2883, 0.8354], ["O", 0.5413, 0.2052, 0.3274], ["Mg", 0.4653, 0.421, 0.5804], ["O", 0.619, 0.2893, 0.0539], ["Mg", 0.8089, 0.037, 0.5469], ["O", 0.3616, 0.4394, 0.7183], ["Mg", 0.5016, 0.2712, 0.1673], ["Mg", 0.7163, 0.7757, 0.5638], ["O", 0.6852, 0.9867, 0.2597], ["Ge", 0.0223, 0.2615, 0.1337], ["Mg", 0.3233, 0.2408, 0.0023], ["O", 0.6488, 0.8667, 0.6883], ["Mg", 0.443, 0.5404, 0.0469], ["Mg", 0.5075, 0.2012, 0.4936], ["Mg", 0.249, 0.5474, 0.4931], ["Mg", 0.9832, 0.9582, 0.7549], ["Mg", 0.7827, 0.5565, 0.9441], ["N", 0.2394, 0.92, 0.4825], ["O", 0.893, 0.6511, 0.0368], ["N", 0.4233, 0.7888, 0.5474], ["Mg", 0.0924, 0.4596, 0.3261], ["Mg", 0.4227, 0.1004, 0.2899], ["Mg", 0.604, 0.195, 0.9209], ["N", 0.2095, 0.6454, 0.6286], ["O", 0.3562, 0.6113, 0.9166], ["N", 0.9371, 0.4879, 0.4163], ["N", 0.9919, 0.5103, 0.6582], ["Mg", 0.3073, 0.4441, 0.8714], ["O", 0.3496, 0.7894, 0.7694], ["N", 0.4526, 0.0443, 0.5494], ["Mg", 0.1673, 0.7667, 0.4041], ["Mg", 0.3554, 0.6164, 0.7305], ["Mg", 0.5875, 0.6077, 0.8348], ["O", 0.6057, 0.3367, 0.5184], ["Mg", 0.012, 0.049, 0.2067], ["N", 0.8564, 0.9112, 0.8567], ["N", 0.1418, 0.5074, 0.8461], ["Mg", 0.2194, 0.4138, 0.1118], ["N", 0.5454, 0.0585, 0.8362], ["Mg", 0.3824, 0.4882, 0.297], ["Mg", 0.5018, 0.7954, 0.7097], ["Mg", 0.9443, 0.7984, 0.9685], ["O", 0.7475, 0.2847, 0.2477], ["Mg", 0.115, 0.8643, 0.1197], ["Mg", 0.2524, 0.297, 0.4174], ["N", 0.0027, 0.2439, 0.792], ["O", 0.357, 0.4006, 0.02], ["Ge", 0.0276, 0.1915, 0.6523], ["O", 0.1502, 0.4102, 0.488], ["O", 0.7499, 0.6344, 0.8082], ["N", 0.4208, 0.9297, 0.3104], ["O", 0.1343, 0.8908, 0.7258], ["O", 0.4304, 0.8678, 0.0633], ["N", 0.4166, 0.5336, 0.4606], ["N", 0.6141, 0.564, 0.0061], ["O", 0.9718, 0.0458, 0.6179], ["Mg", 0.3228, 0.0006, 0.0719], ["O", 0.2066, 0.8029, 0.2427], ["Mg", 0.2859, 0.2908, 0.6827], ["Mg", 0.7704, 0.2253, 0.086], ["Mg", 0.6216, 0.3583, 0.3513], ["Mg", 0.5875, 0.6112, 0.2801], ["O", 0.2501, 0.3856, 0.2732], ["Mg", 0.7413, 0.0395, 0.8092], ["O", 0.1753, 0.1738, 0.6217], ["O", 0.2936, 0.9796, 0.9084], ["O", 0.2743, 0.1384, 0.3607], ["Ge", 0.1664, 0.9094, 0.871], ["Mg", 0.6767, 0.8346, 0.3458], ["O", 0.5232, 0.4306, 0.2344], ["Mg", 0.5574, 0.9249, 0.1796], ["O", 0.0598, 0.2172, 0.2762], ["N", 0.1535, 0.2625, 0.0551], ["O", 0.021, 0.7936, 0.4736], ["Mg", 0.5541, 0.9325, 0.9429], ["O", 0.6695, 0.8917, 0.0477], ["N", 0.3868, 0.1497, 0.1281], ["O", 0.9887, 0.4088, 0.1768], ["Ge", 0.4961, 0.6563, 0.5105], ["Mg", 0.821, 0.652, 0.1838], ["Mg", 0.0019, 0.4139, 0.8095], ["O", 0.1436, 0.5599, 0.0904], ["Mg", 0.2386, 0.9656, 0.313], ["O", 0.8909, 0.4276, 0.9339], ["O", 0.7783, 0.3778, 0.7132], ["Mg", 0.7931, 0.9099, 0.1549], ["O", 0.7894, 0.1585, 0.446], ["Mg", 0.2874, 0.0979, 0.5241], ["Mg", 0.3799, 0.0779, 0.813], ["Mg", 0.9486, 0.1709, 0.4002], ["Mg", 0.7723, 0.5811, 0.4235], ["Mg", 0.7323, 0.7991, 0.8143], ["Mg", 0.2215, 0.1823, 0.2064], ["O", 0.9531, 0.9164, 0.1015], ["Mg", 0.6049, 0.7358, 0.0455], ["Mg", 0.9208, 0.0377, 0.9742], ["Mg", 0.991, 0.5101, 0.0439], ["O", 0.9956, 0.0065, 0.3676], ["O", 0.1721, 0.6054, 0.3615], ["N", 0.6257, 0.684, 0.4378], ["O", 0.7672, 0.166, 0.9185], ["Mg", 0.2139, 0.6421, 0.2112], ["Mg", 0.6991, 0.139, 0.3168], ["O", 0.5562, 0.7729, 0.8793], ["Mg", 0.0728, 0.9537, 0.5139]]}, "run_times": ["r²SCAN and HSE06 on the channel's crystal in our DFT code (8 atoms): 26 s on 16 vCPUs (Intel Xeon).", "melt, quench and vibrations of the glass with PET-MAD, 6 runs (135 atoms): 2,316 to 2,453 s each on 4 vCPUs (AMD EPYC).", "r²SCAN relaxation of the glass in our DFT code, 6 runs (135 atoms): 157 to 928 s each on 16 vCPUs (Intel Xeon).", "levels of the glass in our DFT code, once with HSE06 and twice with dielectric-dependent PBE0, 6 runs (135 atoms): 361 to 932 s each on 16 vCPUs (AMD EPYC, Intel Xeon).", "melt and quench of the insulator on the channel with PET-MAD, 10 runs (253 atoms): 505 to 1,545 s each on 16 vCPUs (AMD EPYC, Intel Xeon).", "r²SCAN relaxation of the stack in our DFT code, 10 runs (253 atoms): 168 to 289 s each on 16 vCPUs (AMD EPYC, Intel Xeon)."]}